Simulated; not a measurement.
{"formula": "Sc4AuAsTe2", "space_group": "P2/m", "property": "Bader charges", "method": {"name": "r²SCAN, with Bader's analysis of the density", "program": "our DFT code", "known_error": "In our tests on over 100 crystals, our DFT code's and VASP's mean charges of an element differed by 0.01 e in the median, and by about 0.3 e at most, in perchlorates, where our DFT code's match a calculation with all the electrons."}, "notes": ["A Bader charge is not an oxidation state: in a salt it's usually smaller, and in an alloy it also counts how the atoms share the space.", "Our own script averages the atoms' charges, and gives any maximum of the density on a bond between two like atoms of a non-metal or metalloid to those atoms.", "Electrons between the atoms, as in an electride, count as an atom's unless the density has a maximum there.", "The values leave out spin–orbit coupling."], "structure": {"cell": {"a": 6.991, "b": 3.971, "c": 7.121, "beta": 108.69}, "sites": [["Sc", "2m", 0.2177, 0, 0.7351], ["Sc", "2n", 0.2199, 0.5, 0.2454], ["Au", "1a", 0, 0, 0], ["As", "1f", 0, 0.5, 0.5], ["Te", "1e", 0.5, 0.5, 0], ["Te", "1g", 0.5, 0, 0.5]], "relaxed_in": "r²SCAN", "starting_structure": "a calculated one from the Alexandria database"}, "values": {"mean_charges_e": {"Sc": 1.62, "Au": -1.95, "As": -1.84, "Te": -1.34}, "mean_basin_volumes_Å3": {"Sc": 11.8, "Au": 33.9, "As": 31.4, "Te": 37.4}}, "ground_state": {"method": "r²SCAN", "program": "our DFT code", "energy_above_hull_meV_per_atom": 96, "magnetic_order": "none"}, "run_times": {"this_property": ["Our DFT code, r²SCAN single point with Bader charges (8 atoms, 480 k-points): 26 s on 16 vCPUs (Intel Xeon)."]}}